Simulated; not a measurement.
{"formula": "Ag2ZnSnCl6", "space_group": "R3", "property": "orbital make-up of the electronic states", "method": {"name": "r²SCAN, with Löwdin's projections of the states", "program": "our DFT code", "known_error": "In our tests on 61 crystals, our DFT code and VASP agreed within 0.05 eV on a centre and 1 point on a share nine times in ten, but another choice of orbitals often changes a share by 10 to 60% of itself, and typically moves a centre by 0.1 eV, or by 0.3 for an early metal's d and 0.7 for a metal's p."}, "notes": ["Our DFT code projects the states on free atoms' orbitals, made orthogonal by Löwdin's method, and our own script averages over energy, so counts and shares are approximate.", "A shell's centre is the mean energy of the middle 80% of its filled states, over all its element's atoms, and its marks are the means around their 10% and 90% points. Its count includes its share of the bonds, so a formally empty shell has one too.", "In our tests against measurement (in arXiv:1505.05245 and arXiv:2007.11150), r²SCAN put the d states of Zn and Cd 1.6 to 3.2 eV too high.", "Energies are from the valence-band top, and states are counted down to −12 eV, or −17 for Zn 3d, Sn 5s, Sn 5p and Cl 3p. A shell may have gaps between its marks, so its centre is a mean and needn't be a level. Weight in a distant band can pull a mark far out, and the centre too.", "The shares of the highest filled and the lowest empty state are means over any states that are degenerate with them. Those within 0.3 eV can differ, since a flatter band nearby can outweigh that state.", "These states are calculated without spin–orbit coupling, which would split Sn 5p.", "The remaining notes are on the crystal's structure and ground state.", "r²SCAN puts Cu's and Ag's filled d levels too high, so such a compound's gap is typically 1 to 2 eV too narrow, and can close."], "caution": "Some of these results are doubtful; see the notes after them.", "structure": {"cell": {"a": 6.77, "c": 18.294}, "sites": [["Ag", "3a", 0, 0, 0], ["Ag", "3a", 0, 0, 0.4845], ["Zn", "3a", 0, 0, 0.6924], ["Sn", "3a", 0, 0, 0.1976], ["Cl", "9b", 0.0196, 0.37, 0.4281], ["Cl", "9b", 0.0432, 0.6693, 0.2718]], "relaxed_in": "r²SCAN", "starting_structure": "a calculated one from the Alexandria database"}, "values": {"filled_shells": {"Ag 4d": {"electrons_per_atom": 9.9, "centre_eV": -1.84, "lower_mark_eV": -3.4, "upper_mark_eV": -0.6}, "Zn 3d": {"electrons_per_atom": 10.0, "centre_eV": -6.2, "lower_mark_eV": -6.5, "upper_mark_eV": -5.4}, "Sn 5s": {"electrons_per_atom": 2.0, "centre_eV": -4.71, "lower_mark_eV": -7.6, "upper_mark_eV": -0.3}, "Sn 5p": {"electrons_per_atom": 1.3, "centre_eV": null, "lower_mark_eV": null, "upper_mark_eV": -2.0}, "Cl 3p": {"electrons_per_atom": 5.6, "centre_eV": -2.87, "lower_mark_eV": -4.8, "upper_mark_eV": -0.8}}, "shares_within_0.3_eV_of_the_valence_band_top_percent": {"Cl 3p": 54, "Ag 4d": 31, "Sn 5s": 12, "the rest": 1}, "shares_within_0.3_eV_of_the_conduction_band_bottom_percent": {"Sn 5p": 42, "Cl 3p": 14, "Ag 4d": 1, "the rest": 44}, "shares_of_the_highest_filled_state_percent": {"Cl 3p": 58, "Ag 4d": 25, "Sn 5s": 15, "Zn 3d": 1, "the rest": 1}, "shares_of_the_lowest_empty_state_percent": {"Sn 5p": 44, "Cl 3p": 13, "Ag 4d": 1, "the rest": 43}}, "ground_state": {"method": "r²SCAN", "program": "our DFT code", "energy_above_hull_meV_per_atom": 53, "magnetic_order": "none"}, "notes_on_the_results": {"notes": ["Part of Sn 5p lies far down, among the s bands, which pull its lower mark down to −15.1 eV, and can pull its centre too, which comes out at −5.35 eV, so neither is given as a value.", "The rest of the states lies in shells that aren't named, such as most elements' outer s, or in no orbital, as between the atoms. At the conduction-band bottom it is so large that the named shells are a poor description. Most metals' empty p shells aren't projected on, so their neighbours' counts and shares take in part of that weight."]}, "run_times": {"this_property": ["Our DFT code, r²SCAN single point with density of states (10 atoms, 5×5×5 k-mesh, 10×10×10 k-mesh for the density of states): 39 s on 16 vCPUs (Intel Xeon)."]}}